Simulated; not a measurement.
{"formula": "NbV3Mo6", "space_group": "P-1", "property": "plasma frequency and Fermi velocity", "method": {"name": "r²SCAN", "program": "The DFT code and BoltzTraP2 26.3.1", "known_error": "In our tests on 28 metals, its plasma frequencies missed the measured ones by 13% in the median and were mostly too high, most of all in the magnets Fe and FeSn, at 1.7 and 2.6 times the measured."}, "notes": ["BoltzTraP2 interpolated the bands from 7547 irreducible k-points. The sums over the Fermi surface are at 300 K, without spin–orbit coupling. The plasma frequency is Drude's, unscreened. All electrons are taken to have one mean free path λ, which isn't calculated. Correlations that make electrons heavier are left out."], "values": {"plasma_frequency_eV": 5.64, "rms_fermi_velocity_1e5_m_per_s": 5.68, "resistivity_times_mean_free_path_1e-16_ohm_m2": 9.56, "lowest_plasma_frequency_eV": 4.88, "highest_plasma_frequency_eV": 6.85, "resistivity_times_mean_free_path_along_best_axis_1e-16_ohm_m2": 6.67, "resistivity_times_mean_free_path_along_worst_axis_1e-16_ohm_m2": 12.6}, "structure": {"cell": {"a": 2.724, "b": 8.77, "c": 12.675, "alpha": 89.74, "beta": 85.81, "gamma": 89.8}, "sites": [["Nb", "2i", 0.1449, 0.1309, 0.0527], ["V", "2i", 0.255, 0.3758, 0.7474], ["V", "2i", 0.3473, 0.1244, 0.4504], ["V", "2i", 0.4408, 0.3828, 0.1534], ["Mo", "2i", 0.0432, 0.378, 0.3499], ["Mo", "2i", 0.048, 0.8759, 0.3549], ["Mo", "2i", 0.1491, 0.6193, 0.0538], ["Mo", "2i", 0.2559, 0.8706, 0.7444], ["Mo", "2i", 0.3455, 0.6275, 0.4505], ["Mo", "2i", 0.4439, 0.87, 0.1563]], "relaxed_in": "r²SCAN", "starting_structure": "a calculated one from the Alexandria database"}, "ground_state": {"method": "r²SCAN", "program": "dft", "energy_above_hull_meV_per_atom": 45, "magnetic_order": "none"}, "notes_on_the_results": {"notes": ["The plasma frequency is 6.85 eV at 2° from a, 4.98 at 11° from the normal to the ab plane and 4.88 at 10° from the normal to the ac plane, with a root mean square of 5.64. On their own k-mesh, these sums have 0.57 states per eV and atom at the Fermi level.", "The resistivity times λ is 6.67 × 10⁻¹⁶ Ω m² at 2° from a, 11.8 at 5° from the normal to the ab plane and 12.6 at 5° from the normal to the ac plane, with a harmonic mean of 9.56."]}, "run_times": {"this_property": ["r²SCAN single point with band energies, 23 runs (20 atoms, 168 k-points): from 48 s (bands at 127 k-points) to 3.3 min (bands at 686 k-points) on 16 vCPUs, summing to 39 min.", "BoltzTraP2, band interpolation and Boltzmann transport, 4 runs (20 atoms, 16 bands): from 5 s (362 irreducible k-points) to 42 s (2,738 irreducible k-points) on 4 vCPUs (AMD EPYC), summing to 64 s.", "BoltzTraP2, band interpolation and Boltzmann transport (20 atoms, 16 bands, 7,547 irreducible k-points): 2.0 min on 32 vCPUs (AMD EPYC).", "Together these used 12 vCPU-hours."]}}